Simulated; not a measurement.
{"formula": "SrCu2BS4", "space_group": "I-42m", "property": "band gap", "method": {"name": "HSE06, without phonons or spin–orbit coupling", "program": "dft", "known_error": "In our tests HSE06 left no gap in two magnets that are measured to have one of about 1 eV or more."}, "notes": ["The calculation keeps the crystal's symmetry, so it could miss a gap that needs orbitals or charges to order, or atoms to pair."], "caution": "Some of these results are doubtful; see the notes after them.", "values": {"band_gap_eV": 0.0, "sizes_of_the_largest_moments_within_atomic_spheres_μB": {"Cu": 0.23}}, "structure": {"cell": {"a": 6.08, "c": 7.583}, "sites": [["Sr", "2a", 0, 0, 0], ["Cu", "4d", 0, 0.5, 0.25], ["B", "2b", 0, 0, 0.5], ["S", "8i", 0.1835, 0.1835, 0.3545]], "relaxed_in": "r²SCAN", "starting_structure": "a calculated one from the Alexandria database"}, "ground_state": {"method": "r²SCAN", "program": "dft", "energy_above_hull_meV_per_atom": 25, "band_gap_eV": 0.0, "magnetic_order": "ferromagnetic", "kind_of_order_is_decided_in_this_method": false}, "notes_on_the_results": {"notes": ["It isn't counted as a half-metal in HSE06: the majority spin has a gap of 2.82 eV, but the Fermi level lies at or beyond its lower edge.", "HSE06's result is from a start with a U on the d or f orbitals (but none in the result), which ends 8 meV per atom below the usual start, with no atom moved.", "HSE06's run for the gap ends with other moments than the ground state's: the net moment per formula unit goes from 0.41 to 1.00 μB.", "The remaining notes are on the crystal's structure and ground state.", "DFT often gives a metal weak moments that the real one lacks, so this one's may not be real."]}, "run_times": {"this_property": ["HSE06 single point with band energies, 2 runs (8 atoms, 5×5×5 k-mesh, bands at 9 k-points, spin-polarised): 44 to 68 s each on 16 vCPUs (AMD EPYC).", "PBEsol+U single point (8 atoms, 16 k-points, spin-polarised): 5 s on 4 vCPUs (AMD EPYC).", "HSE06 single point (8 atoms, 5×5×5 k-mesh, spin-polarised): 48 s on 16 vCPUs (AMD EPYC).", "Together these used 43 vCPU-minutes."]}}